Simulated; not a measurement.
{"formula": "Sr2AcAlO5", "space_group": "I4/mcm", "property": "band gap", "method": {"name": "HSE06, without phonons or spin–orbit coupling, but for the values that name the coupling", "program": "dft", "known_error": "In our tests on crystals other than halides to which it gave 4 to 6 eV, HSE06 missed 14 measured band gaps by 0.4 eV on average, nearly always too narrow, and 28 edges of absorption by as much, either way."}, "notes": ["The change that spin–orbit coupling makes to the gap is from HSE06 made self-consistent with it.", "Coordinates of k are in the reciprocal axes of the conventional cell."], "structure": {"cell": {"a": 6.804, "c": 11.208}, "sites": [["Sr", "8h", 0.1733, 0.6733, 0], ["Al", "4b", 0, 0.5, 0.25], ["Ac", "4a", 0, 0, 0.25], ["O", "4c", 0, 0, 0], ["O", "16l", 0.1442, 0.6442, 0.3454]], "relaxed_in": "r²SCAN", "starting_structure": "a calculated one from the Alexandria database"}, "values": {"band_gap_eV": 5.73, "gap_type": "indirect", "valence_top_at": "zone-boundary point k = (0.5, 0.5, 0)", "conduction_bottom_at": "Γ", "least_direct_gap_eV": 5.8, "least_direct_gap_at": "zone-boundary point k = (0.5, 0.5, 0)", "band_gap_with_spin_orbit_eV": 5.74, "least_direct_gap_with_spin_orbit_eV": 5.79}, "ground_state": {"method": "r²SCAN", "program": "dft", "energy_above_hull_meV_per_atom": 6, "band_gap_eV": 4.78, "band_gap_with_spin_orbit_eV": 4.8, "magnetic_order": "none"}, "run_times": {"this_property": ["HSE06 single point with band energies (18 atoms, 3×3×3 k-mesh, bands at 4 k-points): 23 s on 16 vCPUs (Intel Xeon).", "HSE06 single point (18 atoms, 16 k-points): 16 s on 16 vCPUs (Intel Xeon).", "HSE06+SOC single point (18 atoms, 16 k-points): 1.9 min on 32 vCPUs (AMD EPYC).", "Together these used 70 vCPU-minutes."]}}